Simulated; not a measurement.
{"property": "capture of carriers at a defect's level", "host": "wurtzite GaN", "formula": "GaN", "space_group": "P6_3mc", "defect": "Ca on a site of Ga next to Zn on a site of Ga", "symbol": "Ca_Ga–Zn_Ga", "level": "(+1/0)", "method": "Every value is calculated by DFT, and not measured, in our plane-wave PAW DFT code. Each is under its method's name: the screened hybrid HSE06; DD-r²SCAN, which is r²SCAN with a share of 1/ε∞ = 0.184 of unscreened exact exchange; the middle-range hybrid HISS; or plain r²SCAN, whose gap is too narrow. The cell has 156 sites, on r²SCAN's lattice, with one mean-value k-point and smooth cutoffs centred on 480 eV (HSE06 and HISS) and 510 eV (DD-r²SCAN and r²SCAN). Each charge's start came from a search of many sites, shapes and spins in r²SCAN and HSE06, on an earlier build. HSE06 relaxed those starts. To find two states that a downhill path joins, one charge's structure is then given the other charge and relaxed. Each method relaxed both states at those spins, and followed each along the line through the minima, with closed shells kept unpolarised. Lower electronic states were searched for at both minima's structures, and not at the other points. The points take a looser SCF tolerance than the default, which moved a test's energy by under 0.2 meV. Where the carrier leaves its orbital on the defect, the difference of the two curves is extended as a straight line. Levels have Kumagai and Oba's correction (Phys. Rev. B 89, 195205), and count from that method's own band edges. The ions beyond the cell are added, as a second vibration that a point charge displaces, to the relaxation energies, Huang–Rhys factors, light, barriers and cross-sections. Cross-sections follow Alkauskas, Yan and Van de Walle (Phys. Rev. B 90, 075202), on each method's anharmonic curves. All take HSE06's electron–phonon coupling with the bands within 26 meV of the edge, uncorrected for the cell's charge, and a point charge's Sommerfeld factor at HSE06's harmonic mean mass. That analysis is by our own code. There is no spin–orbit coupling, dispersion term, vibrational entropy or narrowing of the gap by vibrations.", "lab_check": {"result": "This kind missed most of the marks that were set before it was compared with measurements. Only its levels passed. The figures are HSE06's, mostly for Si, Ge and GaN, and no gate oxide or silicon nitride was checked.", "levels": "Passed in HSE06 and DD-r²SCAN, and missed in the other two. 55 of 57 were found, and missed by 0.13 eV on average (10% of the gap), and by up to 0.67. DD-r²SCAN's missed by 0.13, HISS's by 0.18 and r²SCAN's by 0.28. Differences within a host missed by 0.14 eV, which is 90% of their mean size, though those over 0.2 eV had the right sign in 93% of pairs. The only three in oxides (Ga₂O₃ and ZnO) were all about 0.4 eV too shallow (34 to 71% of their depth). HSE06's gaps of GaN and AlN are 8% too narrow, and the other hybrids' 5 to 16% too wide. Oxides' gaps may be further off.", "relaxation_energies": "Missed. 20 were too large by 0.17 eV on average (53% of the measured mean), as an offset and not a factor, and the other hybrids' were larger still. In GaN about 0.07 eV of that comes from how the measured ones are defined. Changes within a host were good to 28%, and those over 0.1 eV had the right sign in 96% of pairs. Ten phonon energies were 37% too low, largely as they leave out the ions beyond the cell.", "light": "Missed. All 16 energies were too low, by 0.45 eV on average (17%; DD-r²SCAN's missed by 12% and HISS's by 11%) and by up to 1.3 in ZnO, though changes over 0.2 eV within a host all had the right sign. Ten widths in GaN were within 11% on average, but their order was unreliable.", "cross_sections": "Missed badly. 30 of 44 got a value. The 16 that release under three times their relaxation energy were off by a median factor of 10, and by up to 10⁵. The other 14 were off by a median factor of about 6,000, and by up to 10¹⁰ or more, nearly all too low, as were all 7 at attractive centres.", "barriers": "Missed. The cross-sections' own had a value for only 11, which missed by 0.02 eV on average, or as much as their size. Of the 16 classical barriers on the curves, 8 were under 0.1 eV, and the rest were 0.12 to 2.3 eV. So a high barrier or a small cross-section here doesn't show that the real capture is slow."}, "known_error": "A random sample, of 69 levels of 25 defects, was repeated in HSE06 in a cell about twice as large, at one k-point. In gaps over 2 eV the levels moved by 0.3% of the gap on average, the relaxation energies by 1.5% of their mean and the barriers by 5% of theirs. In narrower gaps those were 1.3%, 7% and 27%, the last mostly in a few cases. Cross-sections typically moved under twofold, but at worst by over 10⁵ (in Ge). By the later, fuller set of those repeats, about one in nine distances between the minima, and one in seven Huang–Rhys factors, moved by 10% or more. Searching 26 crossings in all coordinates changed their barriers by about 20% of their mean, and lowered 5 by over 0.1 eV. In a small cell, VASP's HSE06 repeated 172 sums of the two relaxation energies to 0.3% of their mean in the wider gaps, and to 0.5% in the narrower. In one more it ended in another electronic state, and was 55% higher. A barrier that rests on an extended curve is rough. Searching 61 defects again, with three times the random moves, found a lower state at 7 of their 183 stable charges (4%).", "definitions": "Q is the mass-weighted distance along the straight line from the higher charge's minimum (x = 0) to the lower's (x = 1). A charge's relaxation energy is its energy at the other's structure above its own minimum. Its phonon energy is from the cell's curvature along Q about that minimum, and its Huang–Rhys factor counts the phonons in its relaxation. A barrier on the curves is the least classical energy at which the two states meet, with the carrier at its band's edge. Tunnelling or a crossing off the line can make a real activation energy far lower, and a repulsive centre's field adds to it. Marcus's is (released − λ)²/4λ, for the mean relaxation energy λ, where the two are within twofold. A capture is inverted if it releases more than the final charge's relaxation energy. Light's energies are vertical ones, between the level and that band's edge. They're given where they lie in the gap and both charges keep the carrier on the defect, and don't show that it glows. A width is at half height, for a Gaussian. It takes one vibration along the line for all those in the cell, and so is narrower than they would give wherever soft and stiff ones both take part. A cross-section is for direct capture by many phonons alone, into one final structure, and is the coefficient over √(3kT/m), with the density-of-states mass. It leaves out capture through excited or hydrogen-like states, other vibrations, Auger capture and light, so a real one can be far larger. The carrier is taken to be in its band, though many oxides trap holes by themselves. A host's atom between the sites, with an empty site beside it, has sometimes just swung aside by about 1 Å, with its bonds whole. A small v is a vacancy.", "notes_with_values_in_HSE06_unless_they_name_another_method": ["Some of these results are doubtful; see the notes after them."], "band_gap_eV": {"HSE06": 3.21, "DD-r²SCAN": 3.69, "HISS": 4.06, "r²SCAN": 2.36}, "level_above_valence_band_eV": {"HSE06": 2.31, "DD-r²SCAN": 2.51, "HISS": 2.76, "r²SCAN": 1.72}, "distance_between_the_minima_u½Å": {"HSE06": 3.32, "DD-r²SCAN": 3.31, "HISS": 3.3, "r²SCAN": 3.29}, "longest_move_of_an_atom_Å": {"HSE06": 0.31, "DD-r²SCAN": 0.31, "HISS": 0.31, "r²SCAN": 0.31}, "part_of_each_relaxation_energy_from_ions_beyond_the_cell_eV": 0.14, "states": [{"charge": 1, "net_spin_μB": 1, "structure_in_HSE06": "One N lies between the sites, with 1 N at 1.38 Å, 2 Ga at 2.03 to 2.04 Å and 1 Zn at 2.05 Å. One Ca lies 0.37 Å from a 4-fold site of Ga, with 4 N at 2.23 to 2.56 Å. One Zn lies 0.44 Å from a 4-fold site of Ga, with 4 N at 1.89 to 2.16 Å. A 4-fold site of N is empty, 1.03 Å from the N, 4.57 Å from the Ca and 2.10 Å from the Zn.", "relaxation_energy_eV": {"HSE06": 0.97, "DD-r²SCAN": 1.0, "HISS": 1.07, "r²SCAN": 0.9}, "phonon_energy_meV": {"HSE06": 25, "DD-r²SCAN": 25, "HISS": 26, "r²SCAN": 24}, "Huang_Rhys_factor": {"HSE06": 35.0, "DD-r²SCAN": 35.0, "HISS": 37.0, "r²SCAN": 33.0}}, {"charge": 0, "net_spin_μB": 2, "structure_in_HSE06": "One N lies between the sites, with 1 N at 1.37 Å, 1 Zn at 1.99 Å and 2 Ga at 2.04 to 2.06 Å. One Ca lies 0.36 Å from a 4-fold site of Ga, with 4 N at 2.23 to 2.46 Å. One Zn lies 0.50 Å from a 4-fold site of Ga, with 4 N at 1.90 to 2.34 Å. A 4-fold site of N is empty, 1.19 Å from the N, 4.57 Å from the Ca and 1.99 Å from the Zn.", "relaxation_energy_eV": {"HSE06": 1.03, "DD-r²SCAN": 1.08, "HISS": 1.15, "r²SCAN": 0.95}, "phonon_energy_meV": {"HSE06": 28, "DD-r²SCAN": 28, "HISS": 29, "r²SCAN": 27}, "Huang_Rhys_factor": {"HSE06": 34.0, "DD-r²SCAN": 35.0, "HISS": 36.0, "r²SCAN": 32.0}}], "electron_capture": {"reaction": "Ca_Ga–Zn_Ga(+1) + e⁻ → Ca_Ga–Zn_Ga(0)", "centre": "attractive", "energy_released_eV": {"HSE06": 0.9, "DD-r²SCAN": 1.18, "HISS": 1.3, "r²SCAN": 0.64}, "barrier_rests_on_an_extended_curve_in": "DD-r²SCAN and HISS", "barrier_on_the_curves_eV": {"HSE06": 0.0, "DD-r²SCAN": 0.0, "HISS": 0.01, "r²SCAN": 0.03}, "Marcus's_barrier_eV": {"HSE06": 0.0, "DD-r²SCAN": 0.01, "HISS": 0.01, "r²SCAN": 0.02}, "emitted_light_eV": {"DD-r²SCAN": 0.11, "HISS": 0.15}, "absorbed_light_that_frees_the_carrier_eV": {"HSE06": 1.87, "DD-r²SCAN": 2.18, "HISS": 2.37, "r²SCAN": 1.54}, "doubts_on_the_cross_section": "A value over 2.1e-13 cm² passes what s-wave scattering allows at 300 K, so it only shows that the capture is very fast.", "direct_multiphonon_cross_section_at_300_K_cm²": {"HSE06": 7e-13, "DD-r²SCAN": 8.5e-13, "HISS": 7.7e-13, "r²SCAN": 2.7e-13}, "its_range_among_the_hybrids_in_decades": 0.1, "in_HSE06": {"coupling_eV_per_u½Å": 0.1, "coupling_taken_at": "Ca_Ga–Zn_Ga(0)", "Sommerfeld_factor_at_300_K": 7.4, "coefficient_at_300_K_cm³_per_s": 1.8e-05, "cross_section_cm²": {"150 K": 1.7e-12, "450 K": 4.1e-13}, "its_activation_energy_near_300_K_eV": -0.03}}, "hole_capture": {"reaction": "Ca_Ga–Zn_Ga(0) + h⁺ → Ca_Ga–Zn_Ga(+1)", "centre": "neutral", "energy_released_eV": {"HSE06": 2.31, "DD-r²SCAN": 2.51, "HISS": 2.76, "r²SCAN": 1.72}, "Marcus's_barrier_eV": {"HSE06": 0.43, "DD-r²SCAN": 0.52, "HISS": 0.62, "r²SCAN": 0.17}, "emitted_light_eV": {"HSE06": 1.34, "DD-r²SCAN": 1.51, "HISS": 1.69, "r²SCAN": 0.82}, "its_width_at_0_K_eV": {"HSE06": 0.42, "DD-r²SCAN": 0.43, "HISS": 0.45, "r²SCAN": 0.4}, "absorbed_light_that_frees_the_carrier_eV": {"DD-r²SCAN": 3.59, "HISS": 3.91}, "direct_multiphonon_cross_section_at_300_K_cm²": {"HSE06": 6.5e-21, "DD-r²SCAN": 3.2e-22, "HISS": 2.6e-23, "r²SCAN": 1.4e-17}, "its_range_among_the_hybrids_in_decades": 2.4, "in_HSE06": {"coupling_eV_per_u½Å": 0.014, "coupling_taken_at": "Ca_Ga–Zn_Ga(+1)", "Sommerfeld_factor_at_300_K": 1.0, "coefficient_at_300_K_cm³_per_s": 6.5e-14, "cross_section_cm²": {"150 K": 7.4e-22, "450 K": 5.2e-20}, "its_activation_energy_near_300_K_eV": 0.12}}, "agreement_between_methods": {"the_level_lies": {"in the gap's upper half": "HSE06, DD-r²SCAN, HISS and r²SCAN"}, "the_lower_barrier_on_the_curves_is": {"the electron's": "HSE06, DD-r²SCAN, HISS and r²SCAN"}, "the_electron's_capture_is": {"not inverted": "HSE06 and r²SCAN", "inverted": "DD-r²SCAN and HISS"}, "the_hole's_capture_is": {"inverted": "HSE06, DD-r²SCAN, HISS and r²SCAN"}, "range_of_λ_among_the_hybrids_as_percent_of_its_mean": 10}, "atoms_in_HSE06": {"orbital_that_takes_the_carrier": "By Löwdin's projections at x = 0.5 and one k-point, which can make like atoms differ, it has 40% on Ga3 (mostly p), 6% on N1 (mostly s), 6% on N9 (mostly p), 5% on N10 (mostly p) and 5% on N8 (mostly p), and 6% on the half of the atoms that is furthest from the defect.", "bonds_and_near_distances_that_change_most_Å_from_+1_to_0": ["Zn1–N2 2.160 → 2.336", "N1–Ga3 3.35 → 3.19", "Ca1–N2 2.559 → 2.464", "Ga3–N10 1.868 → 1.953", "Ga3–N9 1.872 → 1.954", "Ga3–N8 1.865 → 1.935", "N1–Zn1 2.052 → 1.989"], "columns": "atom | place at x = 0, in Å from the defect's middle | move to x = 1, in Å | moments at x = 0 and 1, in μB | Bader charges likewise", "nearest_atoms": ["Ca1 | -2.77 0.35 0.20 | 0.01 0.01 0.01 | 0.02 0.03 | 1.48 1.48", "Zn1 | 0.27 0.85 0.60 | 0.15 -0.01 -0.01 | 0.08 0.14 | 1.07 1.05", "N1 | 0.79 -0.78 -0.53 | -0.17 -0.01 0.00 | 0.34 0.39 | -0.91 -0.90", "N2 | -0.59 -0.77 -0.53 | -0.15 -0.04 -0.03 | 0.36 0.41 | -0.93 -0.94", "N3 | 0.13 2.48 -0.33 | 0.01 0.00 0.01 | 0.01 0.01 | -1.65 -1.66", "N4 | 0.13 0.52 2.46 | 0.01 0.00 0.00 | 0.01 0.01 | -1.66 -1.66", "Ga1 | 1.61 -2.40 0.39 | 0.00 0.07 -0.01 | 0.02 0.07 | 1.67 1.63", "Ga2 | 1.62 -0.42 -2.37 | 0.00 0.02 0.07 | 0.01 0.07 | 1.68 1.64", "N5 | -3.03 2.51 -0.32 | 0.01 0.01 0.00 | 0.00 0.00 | -1.73 -1.74", "N6 | -4.78 -0.50 -0.32 | 0.01 0.00 0.00 | 0.00 0.00 | -1.73 -1.74", "N7 | -3.04 0.49 2.44 | 0.00 0.00 0.01 | 0.00 0.00 | -1.73 -1.74", "Ga3 | 3.61 0.70 0.50 | -0.24 -0.16 -0.10 | 0.01 0.35 | 1.59 1.18", "N8 | 4.89 -0.41 -0.27 | 0.03 0.01 0.01 | 0.00 0.06 | -1.67 -1.68", "N9 | 3.30 0.50 2.34 | 0.02 0.01 0.02 | 0.00 0.07 | -1.67 -1.67", "N10 | 3.29 2.37 -0.27 | 0.03 0.01 0.01 | 0.00 0.06 | -1.67 -1.67"]}, "curves_in_HSE06": {"columns": "x | Q in u½Å | the cell's energy in eV above its own minimum, of Ca_Ga–Zn_Ga(+1) | of Ca_Ga–Zn_Ga(0). Brackets mark a point that the curve leaves out, as one charge's electrons are changing their state there or before it, and a dash one that wasn't obtained.", "points": ["-1.86 | -6.16 | 2.598 | –", "-1.35 | -4.48 | 1.393 | –", "-0.87 | -2.89 | 0.592 | –", "-0.41 | -1.37 | 0.136 | (1.457)", "0.00 | 0.00 | 0.000 | 0.886", "0.25 | 0.83 | 0.051 | 0.523", "0.50 | 1.66 | 0.206 | 0.240", "0.75 | 2.49 | 0.465 | 0.062", "1.00 | 3.32 | 0.828 | 0.000", "1.38 | 4.57 | 1.565 | 0.147", "1.76 | 5.84 | 2.517 | 0.602", "2.16 | 7.17 | (3.656) | 1.395", "2.59 | 8.59 | (4.899) | 2.585"]}, "host_crystal": {"primitive_cell_Å": ["3.1839 0.0000 0.0000", "-1.5920 2.7574 0.0000", "0.0000 0.0000 5.1846"], "supercell_matrix": [[3, -1, 1], [-2, -3, 2], [1, -2, -2]], "nearest_image_Å": 12.6, "means_over_directions_in_r²SCAN": {"optical_permittivity": 5.43, "static_permittivity": 9.95, "mean_longitudinal_optical_phonon_meV": 91}, "masses_of_one_band_and_valley_in_HSE06": {"electron": {"density_of_states": 0.2, "harmonic_mean": 0.2}, "hole": {"density_of_states": 1.4, "harmonic_mean": 0.51}}}, "notes_on_the_results": {"notes_with_values_in_HSE06_unless_they_name_another_method": ["This Ca_Ga–Zn_Ga(0) lies 1.82 eV above the lowest that was found at that charge, and so is metastable. The level between the two charges' lowest states is at 0.49 eV from the valence band's edge.", "Ca_Ga–Zn_Ga(0) is never the lowest charge (a negative U), by at least 0.04 eV: +1 and -1 are equal at 0.45 eV from the valence band's edge.", "At its own structure Ca_Ga–Zn_Ga(0) has a lower electronic state than the one whose values are given: by 0.47 eV in r²SCAN (net spin 0 μB).", "At the other charge's structure Ca_Ga–Zn_Ga(0) has a lower electronic state than the one whose values are given: by 1.61 eV in HSE06 (net spin 0 μB), 1.61 eV in DD-r²SCAN (net spin 0 μB), 1.73 eV in HISS (net spin 0 μB) and 1.57 eV in r²SCAN (net spin 0 μB)."]}, "run_times": ["HSE06 relaxation and search for lower electronic states in our DFT code, 4 runs (156 atoms): 25 to 61 s each on one H100.", "HSE06 in our DFT code: both charges' relaxations, the points of both curves, and the searches for lower electronic states (156 atoms): 221 s on one H100.", "HSE06 relaxation of the perfect supercell, and band edges in the primitive cell, in our DFT code (156 atoms): 19 s on one H200.", "HSE06 electron–phonon couplings with the band edges in our DFT code (156 atoms): 149 s on one H100.", "DD-r²SCAN in our DFT code: both charges' relaxations, the points of both curves, and the searches for lower electronic states (156 atoms): 285 s on one H100.", "DD-r²SCAN relaxation of the perfect supercell, and band edges in the primitive cell, in our DFT code (156 atoms): 17 s on one H200.", "HISS in our DFT code: both charges' relaxations, the points of both curves, and the searches for lower electronic states (156 atoms): 275 s on one H100.", "HISS relaxation of the perfect supercell, and band edges in the primitive cell, in our DFT code (156 atoms): 28 s on one H200.", "r²SCAN in our DFT code: both charges' relaxations, the points of both curves, and the searches for lower electronic states (156 atoms): 1,006 s on 32 vCPUs (AMD EPYC 9755).", "r²SCAN relaxation of the perfect supercell, and band edges in the primitive cell, in our DFT code (156 atoms): 12 s on one H200."]}